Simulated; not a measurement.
{"formula": "Ce3Al", "space_group": "P6_3/mmc", "property": "Bader charges", "method": {"name": "r²SCAN, with Bader's analysis of the density", "program": "our DFT code", "known_error": "In our tests on over 100 crystals, our DFT code's and VASP's mean charges of an element differed by 0.01 e in the median, and by about 0.3 e at most, in perchlorates, where our DFT code's match a calculation with all the electrons."}, "notes": ["A Bader charge is not an oxidation state: in a salt it's usually smaller, and in an alloy it also counts how the atoms share the space.", "Our own script averages the atoms' charges, and gives any maximum of the density on a bond between two like atoms of a non-metal or metalloid to those atoms.", "Electrons between the atoms, as in an electride, count as an atom's unless the density has a maximum there.", "The remaining notes are on the crystal's structure and ground state.", "A real form can lie above another if it is made at high pressure or temperature. DFT can also misrank two forms, as r²SCAN puts rutile above anatase, and hcp Co above bcc.", "r²SCAN leaves the 4f electron of trivalent Ce at the Fermi level, which can make an insulator a metal. A partly filled 4f shell has several states in r²SCAN, and a calculation can end in one that is up to 0.1 eV per atom above the lowest.", "r²SCAN can give a metal moments that are too large, or that the real one lacks, and can choose the wrong order."], "caution": "The crystal's structure or ground state is in some doubt; see the notes after the results.", "structure": {"cell": {"a": 6.764, "c": 5.336}, "sites": [["Ce", "6h", 0.8164, 0.6328, 0.25], ["Al", "2c", "1/3", "2/3", 0.25]], "relaxed_in": "r²SCAN", "starting_structure": "a measured one from the Crystallography Open Database"}, "values": {"mean_charges_e": {"Ce": 0.41, "Al": -1.22}, "mean_basin_volumes_Å3": {"Ce": 26.4, "Al": 26.6}}, "ground_state": {"method": "r²SCAN", "program": "our DFT code", "energy_above_hull_meV_per_atom": 17, "magnetic_order": "antiferromagnetic", "kind_of_order_is_decided_in_this_method": false}, "notes_on_the_results": {"notes": ["The remaining notes are on the crystal's structure and ground state.", "Its volume ends 10% smaller than in the measured structure from which it began, which is beyond the usual error.", "The crystal lies 17 meV per atom above another structure of this formula, one from the Materials Project in space group Pm-3m.", "The magnetic order is undecided, since the lowest states are too close to rank with confidence."]}, "run_times": {"this_property": ["Our DFT code, r²SCAN single point with Bader charges (16 atoms, 320 k-points, spin-polarised): 99 s on 16 vCPUs (AMD EPYC)."]}}